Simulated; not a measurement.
{"formula": "Cs2PdCl2F2", "space_group": "Cmmm", "property": "effective masses", "method": {"name": "r²SCAN+rVV10 without spin–orbit coupling or phonons, as the bare bands' conductivity masses, averaged over each edge's carriers at 300 K", "program": "The DFT code and BoltzTraP2 26.3.1"}, "notes": ["A carrier's mass is the harmonic mean over directions.", "The distance to the next band is the least at one k-point, among the states within 0.1 eV of the edge.", "Values are capped at 50 mₑ. A heavier mass is only rough, and the interpolation's noise can make it far too light.", "Coordinates of k are in the reciprocal axes of the conventional cell.", "The remaining notes are on the crystal's structure and ground state.", "In our tests on compounds of Rh, Ir, Pd, Pt or Au with oxygen or a halogen, the gap in r²SCAN+rVV10 was typically 30 to 50% narrower than HSE06's, which may itself be too wide."], "caution": "Some of these results are doubtful; see the notes after them.", "structure": {"cell": {"a": 8.235, "b": 11.011, "c": 4.189}, "sites": [["Cs", "4e", 0.25, 0.25, 0], ["Pd", "2c", 0.5, 0, 0.5], ["Cl", "4h", 0.2191, 0, 0.5], ["F", "4j", 0, 0.3203, 0.5]], "relaxed_in": "r²SCAN+rVV10", "starting_structure": "a calculated one, made by putting other elements into a structure from the Materials Project or the Crystallography Open Database and relaxing it with the learned potential PET-OMat"}, "values": {"electron_mass_mₑ": 1.4, "electron_masses_by_direction_mₑ": {"along a": 0.57, "along b": 2.8, "along c": "over 50"}, "electron_density_of_states_mass_mₑ": 3.7, "effective_density_of_conduction_states_at_300_K_per_cm3": 1.8e+20, "conduction_bottom_at": "zone-boundary point k = (0, 1, 0.5)", "distance_to_the_next_conduction_band_eV": 2.94, "hole_mass_mₑ": 5.4, "hole_masses_by_direction_mₑ": {"along c": 3.0, "along a": 5.0, "along b": 44}, "hole_density_of_states_mass_mₑ": 6.2, "effective_density_of_valence_states_at_300_K_per_cm3": 3.8e+20, "valence_top_at": "zone-boundary point k = (0, 1, 0)", "distance_to_the_next_valence_band_eV": 0.14}, "ground_state": {"method": "r²SCAN+rVV10", "program": "dft", "energy_above_hull_meV_per_atom": 2, "magnetic_order": "none"}, "notes_on_the_results": {"notes": ["Electrons, whose edge lies at the zone-boundary point k = (0, 1, 0.5): 0.57 mₑ along a, 2.83 along b and 130 along c, with a harmonic mean of 1.42. Their density-of-states mass, with all bands and valleys, is 3.70 mₑ. At the edge's own wavevector, the next band lies 3.55 eV higher. Among the states within 0.1 eV of the edge, that vertical distance falls to about 2.94 eV.", "The gap of these bands, 1.98 eV, is well under HSE06's with spin–orbit coupling, 3.42, so their edges may be other states than the real ones, or have other shapes."], "on_the_method": {"known_error": "We have no test on bands as narrow as its holes', whose masses depend strongly on the functional, and whose real carriers often hop as small polarons."}}, "run_times": {"this_property": ["r²SCAN+rVV10 single point with band energies (7 atoms, 54 k-points, bands at 54 k-points): 14 s on 4 vCPUs (Intel Xeon).", "r²SCAN+rVV10 single point with band energies, 4 runs (7 atoms, 54 k-points): from 6 s (bands at 281 k-points) to 16 s (bands at 320 k-points) on 16 vCPUs, summing to 36 s.", "BoltzTraP2, band interpolation and Boltzmann transport (7 atoms, 5 bands, 552 irreducible k-points): 6 s on 4 vCPUs (Intel Xeon).", "Together these used 11 vCPU-minutes."]}}